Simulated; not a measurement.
{"formula": "Zn13Al3", "space_group": "Amm2", "property": "Bader charges", "method": {"name": "r²SCAN, with Bader's analysis of the density", "program": "our DFT code", "known_error": "In our tests on over 100 crystals, our DFT code's and VASP's mean charges of an element differed by 0.01 e in the median, and by about 0.3 e at most, in perchlorates, where our DFT code's match a calculation with all the electrons."}, "notes": ["Sites are numbered by element in the order of the structure's list, and are given only where an element's atoms differ by 0.05 e or more.", "A Bader charge is not an oxidation state: in a salt it's usually smaller, and in an alloy it also counts how the atoms share the space.", "Our own script averages the atoms' charges, and gives any maximum of the density on a bond between two like atoms of a non-metal or metalloid to those atoms.", "Electrons between the atoms, as in an electride, count as an atom's unless the density has a maximum there."], "caution": "The crystal's structure or ground state is in some doubt; see the notes after the results.", "values": {"mean_charges_e": {"Zn": -0.13, "Al": 0.55}, "charges_of_unlike_sites_e": {"Zn1": -0.33, "Zn2": -0.21, "Zn3": -0.23, "Zn4": -0.12, "Zn5": -0.06, "Zn6": -0.13, "Zn7": -0.06}, "mean_basin_volumes_Å3": {"Zn": 15.1, "Al": 13.4}}, "structure": {"cell": {"a": 5.438, "b": 9.583, "c": 9.088}, "sites": [["Zn", "2a", 0, 0, 0.0072], ["Zn", "2a", 0, 0, 0.5004], ["Zn", "2b", 0.5, 0, 0.5], ["Zn", "4c", 0.2484, 0, 0.2558], ["Zn", "4d", 0, 0.2492, 0.1651], ["Zn", "4e", 0.5, 0.2503, 0.1658], ["Zn", "8f", 0.2491, 0.2495, 0.4156], ["Al", "2b", 0.5, 0, 0.0082], ["Al", "4c", 0.2494, 0, 0.7518]], "relaxed_in": "r²SCAN", "starting_structure": "a calculated one from the Alexandria database"}, "ground_state": {"method": "r²SCAN", "program": "our DFT code", "energy_above_hull_meV_per_atom": 49, "magnetic_order": "none"}, "notes_on_the_results": {"notes": ["The remaining notes are on the crystal's structure and ground state.", "The crystal's relaxation moved far from the starting structure."]}, "run_times": {"this_property": ["Our DFT code, r²SCAN single point with Bader charges (16 atoms, 360 k-points): 28 s on 16 vCPUs (AMD EPYC)."]}}